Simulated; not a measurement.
{"formula": "CaZnSi2O6", "space_group": "C2/c", "property": "Seebeck coefficient against doping and temperature", "of": {"carriers": "electrons"}, "method": {"name": "Boltzmann equation at a constant relaxation time, on HSE06's bands with spin–orbit coupling, as our own script fitted them to its levels and r²SCAN's", "program": "The DFT code and BoltzTraP2 26.3.1"}, "notes": ["BoltzTraP2 interpolated the bands from 231 k-points that symmetry leaves distinct, and misses further points near the edges by about 2 meV.", "Each mass is that of one parabolic band with as many electrons and the same conductivity or Seebeck coefficient.", "The values without an axis are for grains of all orientations side by side. In so low a symmetry the axes are the conductivity's principal ones, which are found anew at each doping and temperature.", "While one sign of carrier conducts, the coefficient depends on how the relaxation time changes with energy, and not on its length. The second set of values has scattering in proportion to the density of states, which in doped crystals missed measurements by more, nearly always falling short, and sometimes had the wrong sign.", "The highest power factor is sought among the dopings of 10¹⁷ to 10²¹ per cm³ that give the coefficient the carriers' own sign, and leave the Fermi level within 0.5 eV of the gap.", "Doping only moves the Fermi level in the static crystal's bands, which is crude at 10²¹ per cm³. Phonon drag and polarons are left out, and whether the crystal can be so doped or so heated isn't calculated.", "The remaining notes are on the crystal's structure and ground state.", "The gap in r²SCAN is typically 20 to 30% too narrow, by our tests."], "caution": "Some of these results are doubtful; see the notes after them.", "structure": {"cell": {"a": 9.815, "b": 8.95, "c": 5.256, "beta": 105.93}, "sites": [["Ca", "4e", 0, 0.2009, 0.25], ["Zn", "4e", 0, 0.5943, 0.25], ["Si", "8f", 0.2136, 0.0927, 0.7699], ["O", "8f", 0.1164, 0.4111, 0.1439], ["O", "8f", 0.1396, 0.2492, 0.6775], ["O", "8f", 0.1499, 0.0186, 0.005]], "relaxed_in": "r²SCAN", "starting_structure": "a measured one from the Crystallography Open Database"}, "values": {"net_doping_per_cm3": [1e+18, 1e+19, 1e+20, 1e+21], "seebeck_coefficient_microvolt_per_K": {"300 K": [-380, -192, -57, null], "600 K": [-470, -275, -107, null], "900 K": [-523, -327, -146, null]}, "seebeck_coefficient_with_scattering_by_density_of_states_microvolt_per_K": {"300 K": [-331, -151, -36, null], "600 K": [-422, -230, -74, null], "900 K": [-474, -279, -106, null]}, "seebeck_coefficient_by_axis_microvolt_per_K": {"best conducting": {"300 K": [-380, -192, -57, null], "600 K": [-470, -276, -107, null], "900 K": [-524, -327, -147, null]}, "second": {"300 K": [-380, -192, -57, null], "600 K": [-470, -275, -107, null], "900 K": [-523, -327, -147, null]}, "third": {"300 K": [-380, -192, -57, null], "600 K": [-470, -275, -107, null], "900 K": [-522, -326, -146, null]}}, "conductivity_over_relaxation_time_1e18_per_ohm_m_s": {"300 K": [0.067, 0.67, 6.4, null], "600 K": [0.066, 0.66, 6.4, null], "900 K": [0.064, 0.64, 6.2, null]}, "conductivity_over_relaxation_time_by_axis_1e18_per_ohm_m_s": {"best conducting": {"300 K": [0.069, 0.69, 6.7, null], "600 K": [0.068, 0.68, 6.6, null], "900 K": [0.067, 0.66, 6.5, null]}, "second": {"300 K": [0.067, 0.67, 6.4, null], "600 K": [0.066, 0.65, 6.3, null], "900 K": [0.064, 0.64, 6.2, null]}, "third": {"300 K": [0.065, 0.65, 6.2, null], "600 K": [0.064, 0.64, 6.1, null], "900 K": [0.062, 0.62, 6.0, null]}}, "fermi_level_above_the_conduction_band_bottom_eV": {"300 K": [-0.05, 0.02, 0.18, null], "600 K": [-0.15, -0.02, 0.17, null], "900 K": [-0.28, -0.09, 0.15, null]}, "conductivity_mass_in_electron_masses": {"300 K": [0.42, 0.42, 0.44, null], "600 K": [0.43, 0.43, 0.44, null], "900 K": [0.44, 0.44, 0.45, null]}, "seebeck_mass_in_electron_masses": {"300 K": [0.41, 0.42, 0.42, null], "600 K": [0.42, 0.42, 0.42, null], "900 K": [0.42, 0.42, 0.42, null]}, "highest_power_factor_over_relaxation_time_1e10_W_per_m_K2_s": {"300 K": 2.7, "600 K": 7.5, "900 K": 13}, "doping_at_that_power_factor_per_cm3": {"300 K": 2e+19, "600 K": 7e+19, "900 K": 1e+20}, "seebeck_coefficient_at_that_power_factor_microvolt_per_K": {"300 K": -130, "600 K": -133, "900 K": -134}, "gap_of_these_bands_eV": 6.17}, "ground_state": {"method": "r²SCAN", "program": "dft", "energy_above_hull_meV_per_atom": 10, "magnetic_order": "none"}, "notes_on_the_results": {"notes": ["The bands are r²SCAN's, corrected by a fit to HSE06's own levels at 50 k-points. Near the edges the fit misses a point that is left out of it by about 9 meV, on average.", "The bands have a gap of 6.17 eV, against a gap of 4.98 eV in r²SCAN with spin–orbit coupling.", "Within 0.3 eV of their bottom, the conduction bands have minima at Γ (one valley). Near the valence band's top the fit misses one of HSE06's own levels by 38 meV.", "A null Seebeck coefficient at one doping is where the Fermi level would lie over 0.5 eV beyond the gap, which wasn't calculated."], "on_the_method": {"known_error": "In our only tests with gaps over 1 eV in r²SCAN, on three oxides and TiCoSb, whose gaps reach 2.2 eV, it fell short of all 14 measured coefficients, typically by a third."}}, "run_times": {"this_property": ["r²SCAN+SOC single point with band energies, 6 runs (20 atoms, 45 k-points): from 13 s (bands at 8 k-points) to 36 s (bands at 85 k-points) on 16 vCPUs (AMD EPYC), summing to 2.7 min.", "Gaussian-process model of a hybrid's correction to the bands, 4 runs: 2 s each on 4 vCPUs (AMD EPYC), summing to 8 s.", "HSE06+SOC single point with band energies, 3 runs (20 atoms, 18 k-points, light settings): from 2.2 min (bands at 12 k-points) to 2.8 min (bands at 18 k-points) on 16 vCPUs (AMD EPYC), summing to 7.2 min.", "BoltzTraP2, band interpolation and Boltzmann transport (20 atoms, 11 bands, 231 irreducible k-points): 4 s on 4 vCPUs (AMD EPYC).", "BoltzTraP2, band interpolation and search for valleys (20 atoms, 11 bands, 231 irreducible k-points): 2 s on 4 vCPUs (AMD EPYC).", "Together these used 2.7 vCPU-hours."]}}